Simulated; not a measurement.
{"formula": "Ca3Mg", "space_group": "Cmcm", "property": "magnetic ground state among collinear orders", "method": {"name": "r²SCAN", "program": "dft", "known_error": "On metals with no moment on V to Ni or in an f shell in our tests, it told rightly whether a magnet has a net moment or is an antiferromagnet in 4 of 7, gave moments to 7 of 18 that have no magnetic order, and made weak magnets' moments several times too large. Its competing phases and elements may have used any of our builds. Put on one zero, their energies agreed within 0.13 meV per atom in nine of ten, but about one magnetic run in fifty ended in another state."}, "notes": ["The moments are spins alone, and a site's is that within a sphere whose radius is about 0.4 of its atom's shortest bond."], "caution": "Some of these results are doubtful; see the notes after them.", "values": {"magnetic_order": "antiferromagnetic", "kind_of_order_is_decided_in_this_method": false, "net_moment_μB_per_formula_unit": 0.0}, "structure": {"cell": {"a": 4.002, "b": 14.082, "c": 10.812}, "sites": [["Ca", "4c", 0, 0.0446, 0.25], ["Ca", "8f", 0, 0.3644, 0.045], ["Mg", "4c", 0, 0.7447, 0.25]], "relaxed_in": "r²SCAN", "starting_structure": "a calculated one from the Alexandria database"}, "ground_state": {"method": "r²SCAN", "program": "dft", "energy_above_hull_meV_per_atom": 37}, "notes_on_the_results": {"notes": ["By their coarse meshes of k-points, the list's energies can be several meV off.", "The crystal's relaxation began in space group P2_1/m with 8 atoms in the primitive cell, and ended within 0.03 Å of the higher symmetry of space group Cmcm.", "Another structure of this formula, one from Alexandria in space group P4/mmm, lies 21 meV per atom below the crystal.", "The magnetic order is undecided, since the lowest states are too close to rank with confidence. The values are for one of them. Spins are parallel out to 4.00 Å, and opposed in all of the Mg–Mg pairs at 5.77 Å and in all at 7.32 Å. The spins form alternating (011) layers, 4.3 Å apart. Only some starts reach its moments, and DFT often gives such a metal moments that the real one lacks, so this one's may not be real.", "This is the lowest state found from eight collinear starts. The list's distances and energies, per Mg, are from rougher runs with fewer k-points, on the structure relaxed from parallel spins. With the two compared states relaxed and with the full k-points, this state lies 3.8 meV per Mg below the state without moments."]}}